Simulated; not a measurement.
{"formula": "Ga3AlP4", "space_group": "I-42m", "property": "barrier to an ion's migration", "of": {"ion": "Al", "charge": 3, "mechanism": "interstitial", "path": "the easiest"}, "method": {"name": "r²SCAN in a supercell, on paths from nudged elastic bands in the learned potential PET-MAD", "program": "The DFT code, with UPET 0.3.1 and ASE 3.30 for the paths", "known_error": "For insulators' own interstitials we have compared only four barriers with measurements, and plain r²SCAN was 0.2 to 0.4 eV too low for F in three fluorites, and 0.06 for Ag in AgBr; the highest of those barriers is about 1.0 eV."}, "notes": ["The barrier is the least energy, above the lowest form of one isolated interstitial, at which the hops that were found join into an endless path. The energy to make the interstitial, its binding to other defects, and zero-point motion are left out.", "The supercell has 64 atoms and repeats every 10.9 Å, with the crystal's lattice held. The interstitial is made by adding Al³⁺, against a uniform background charge, so no polaron goes with it. A real interstitial may take a lower charge than that.", "The potential's own figures, the hops' lengths and the size corrections come from structures that the learned potential PET-MAD relaxed and DFT didn't. The potential was trained on r²SCAN, and has no notion of charge.", "Each energy has its own size correction, for the strain between the defect and its periodic copies, which the potential finds in a cell of 320 atoms.", "The search follows a limited number of forms and hops, and can miss a lower path.", "Fixed settings of the search for hops, unless a run says otherwise: BFGS relaxes the defect's forms to 0.015 eV/Å or for 150 steps, whichever comes first. Each hop is first relaxed halfway along, in up to 5 of the roomiest ways past the atoms in between. Only hops that may bear on a barrier, and a few more, get a band, by one of those ways. Another way gets one only if its middle lies below that band's top, so a lower way can be missed. A band starts with 5 to 9 images between its ends, and has springs of 1 eV/Å² and the improved tangent. FIRE moves it to 0.3 eV/Å or for 25 steps, and then, with its top image climbing and looser limits for the others, to 0.04 eV/Å or for 80 steps. A band that passes a resting place is split there. A top image that hasn't settled is then moved on its own, by BFGS. A hop is given up if its ends relax to other places, if over 0.12 eV/Å is left on its top image, or if an atom jumps over 2.2 Å between images. In a larger cell BFGS relaxes each form and saddle to 0.01 eV/Å or for 110 steps, with a saddle kept from moving along its unstable mode, or along its band if none is found. It counts as lost there if its fastest atom's distance to one of its 4 nearest neighbours changes by over 0.3 Å. Any band still running 120 minutes into the search is stopped, and so is any relaxation at 180 minutes.", "Fixed settings of the denser bands in PET-MAD: up to 12 hops that still have no saddle, and may decide the easiest path or the barrier that was asked for, get such bands from two starts, and keep the lower. Those have 7 to 35 images between their ends, whatever number the run has set, and springs of 5 eV/Å². FIRE moves them whole for up to 250 steps, and only then do their top images climb, by BFGS. They are given up 220 minutes into the search, and in this potential the search's other two limits on time are 180 minutes longer than usual.", "Fixed settings of DFT's correction of a hop: it takes up to 10 quasi-Newton steps, which start from the potential's force constants and move no atom over 0.2 Å. They end once the next is predicted to change the energy by under 0.02 eV, or 0.06 after the last that is allowed, and that change is added. A saddle whose first forces reach 0.15 eV/Å (rms) is also tested by a step off it, if any step is left.", "The remaining notes are on the crystal's structure and ground state.", "The gap in r²SCAN is typically 20 to 30% too narrow, by our tests."], "caution": "Some of these results are doubtful; see the notes after them.", "structure": {"cell": {"a": 5.459, "c": 10.918}, "sites": [["Ga", "2a", 0, 0, 0], ["Ga", "4d", 0, 0.5, 0.25], ["Al", "2b", 0, 0, 0.5], ["P", "8i", 0.2503, 0.2503, 0.375]], "relaxed_in": "r²SCAN", "starting_structure": "a calculated one from the Alexandria database"}, "values": {"barrier_eV": 1.23, "path_crosses_the_crystal": "in the ab plane", "hops_calculated_in_DFT": [{"between": "form B and form C", "length_Å": 2.23, "direction": "along ⟨221⟩", "saddle_above_the_lowest_form_eV": 1.2}, {"between": "form B and form C", "length_Å": 2.42, "direction": "along ⟨221⟩", "saddle_above_the_lowest_form_eV": 1.23}, {"between": "form A and form C", "length_Å": 2.4, "direction": "along ⟨221⟩", "saddle_above_the_lowest_form_eV": 1.27}], "energy_above_the_lowest_form_eV": {"form B": 0.0, "form A": 0.0}, "neighbours_of_the_moving_ion": {"at_the_limiting_saddle": "3 P at 2.33 Å and 2 Ga at 2.57 Å", "nearest_other_atom_there": "Al at 2.60 Å", "nearest_P_there_had_they_not_moved": "2.29 to 2.34 Å"}, "size_correction_in_the_barrier_eV": 0.04, "by_the_learned_potential_alone": {"barrier_eV": 1.23, "energies_along_the_limiting_hop_without_size_correction_eV": [0.05, 0.35, 0.98, 1.21, 1.03, 0.72, 0.62], "limiting_hop_bows_by_Å": 0.0}}, "ground_state": {"method": "r²SCAN", "program": "dft", "energy_above_hull_meV_per_atom": 3, "magnetic_order": "none"}, "notes_on_the_results": {"notes": ["As the potential relaxes it, without DFT, the interstitial can rest in several forms. Form A is at (0.00, 0.50, 0.50), with 4 P at 2.37 Å, 4 Ga at 2.88 Å and 2 Al at 2.85 Å. Form B, which is 0.04 eV higher, is at (0.00, 0.00, 0.25), with 4 P at 2.37 Å, 5 Ga at 2.89 Å and 1 Al at 2.87 Å. Form C, which is 0.71 eV higher, is at (0.24, 0.24, 0.13), with 3 Ga at 2.58 Å, 6 P at 2.64 to 2.80 Å and 1 Al at 2.62 Å.", "The potential's figures are counted from its own lowest form, which it puts 0.04 eV below the one that is lowest in r²SCAN.", "On the potential's interstitial and saddle, r²SCAN found forces of 0.13 eV/Å (rms). Relaxing them in r²SCAN moved atoms by up to 0.20 Å. That took 1 step for the interstitial and 1 step for the saddle.", "Joining hops into one network in all three directions takes 1.27 eV, by a calculation that rests partly on structures which only the potential relaxed.", "In the supercell the potential has 1.21 eV for the saddle that limits its own easiest path, and on the same structures, with no atom moved, a second potential, PET-OMat, has 1.19 eV."]}, "run_times": {"this_property": ["The learned potential PET-MAD, relaxations and nudged elastic bands for an interstitial's hops, then single points of the smaller cell in PET-OMat (65 atoms, at least 3 paths, minima and saddles relaxed again with 321 atoms): 1.8 min on 16 vCPUs (AMD EPYC).", "The learned potential PET-MAD, finite-difference Hessian to precondition DFT's steps, 5 runs (65 atoms): 43 to 59 s each on 4 vCPUs (AMD EPYC), summing to 4.5 min.", "r²SCAN single point, 12 runs (65 atoms, 1 k-point, charged cell): 19 to 25 s each on 4 vCPUs (AMD EPYC), summing to 4.4 min.", "Together these used 65 vCPU-minutes."]}}